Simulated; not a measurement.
{"formula": "CdPtF6", "space_group": "R-3", "property": "Seebeck coefficient against doping and temperature", "of": {"carriers": "holes"}, "method": {"name": "Boltzmann equation at a constant relaxation time, on HSE06's bands with spin–orbit coupling, as our own script fitted them to its levels and r²SCAN's", "program": "The DFT code and BoltzTraP2 26.3.1", "known_error": "In our only tests with gaps over 1 eV in r²SCAN, on three oxides and TiCoSb, whose gaps reach 2.2 eV, it fell short of all 14 measured coefficients, typically by a third."}, "notes": ["BoltzTraP2 interpolated the bands from 166 k-points that symmetry leaves distinct, and misses further points near the edges by about 1 meV.", "Each mass is that of one parabolic band with as many holes and the same conductivity or Seebeck coefficient.", "The values without an axis are for grains of all orientations side by side.", "While one sign of carrier conducts, the coefficient depends on how the relaxation time changes with energy, and not on its length. The second set of values has scattering in proportion to the density of states, which in doped crystals missed measurements by more, nearly always falling short, and sometimes had the wrong sign.", "Doping only moves the Fermi level in the static crystal's bands, which is crude at 10²¹ per cm³. Phonon drag and polarons are left out, and whether the crystal can be so doped or so heated isn't calculated.", "The remaining notes are on the crystal's structure and ground state.", "In our tests on compounds of Rh, Ir, Pd, Pt or Au with oxygen or a halogen, the gap in r²SCAN was typically 30 to 50% narrower than HSE06's, which may itself be too wide.", "With spin–orbit coupling a gap in r²SCAN is usually too narrow, so it needn't be nearer the real one than the gap without."], "caution": "Some of these results are doubtful; see the notes after them.", "values": {"net_doping_per_cm3": [1e+18, 1e+19, 1e+20, 1e+21], "seebeck_coefficient_microvolt_per_K": {"300 K": [822, 624, 426, 229], "600 K": [842, 643, 445, 243], "900 K": [845, 647, 448, 246]}, "seebeck_coefficient_with_scattering_by_density_of_states_microvolt_per_K": {"300 K": [740, 542, 345, 158], "600 K": [812, 613, 415, 216], "900 K": [830, 632, 433, 232]}, "seebeck_coefficient_by_axis_microvolt_per_K": {"a": {"300 K": [820, 621, 423, 226], "600 K": [841, 642, 444, 242], "900 K": [845, 646, 448, 245]}, "c": {"300 K": [829, 630, 432, 234], "600 K": [844, 646, 447, 245], "900 K": [847, 648, 450, 247]}}, "conductivity_over_relaxation_time_1e18_per_ohm_m_s": {"300 K": [0.0014, 0.014, 0.14, 1.3], "600 K": [0.00076, 0.0076, 0.075, 0.72], "900 K": [0.00052, 0.0052, 0.052, 0.49]}, "conductivity_over_relaxation_time_by_axis_1e18_per_ohm_m_s": {"a": {"300 K": [0.0014, 0.014, 0.14, 1.3], "600 K": [0.00077, 0.0077, 0.077, 0.73], "900 K": [0.00053, 0.0053, 0.053, 0.5]}, "c": {"300 K": [0.0013, 0.013, 0.13, 1.2], "600 K": [0.00073, 0.0073, 0.072, 0.69], "900 K": [0.0005, 0.005, 0.05, 0.48]}}, "fermi_level_below_the_valence_band_top_eV": {"300 K": [-0.19, -0.13, -0.07, -0.01], "600 K": [-0.44, -0.32, -0.2, -0.08], "900 K": [-0.69, -0.51, -0.33, -0.15]}, "conductivity_mass_in_electron_masses": {"300 K": [20, 20, 20, 22], "600 K": [37, 37, 37, 39], "900 K": [54, 54, 54, 57]}, "seebeck_mass_in_electron_masses": {"300 K": [13, 13, 13, 12], "600 K": [7.4, 7.4, 7.4, 6.9], "900 K": [5.1, 5.1, 5.1, 4.7]}, "highest_power_factor_over_relaxation_time_1e10_W_per_m_K2_s": {"300 K": 6.7, "600 K": 4.2, "900 K": 3.0}, "doping_at_that_power_factor_per_cm3": {"300 K": 1e+21, "600 K": 1e+21, "900 K": 1e+21}, "seebeck_coefficient_at_that_power_factor_microvolt_per_K": {"300 K": 229, "600 K": 243, "900 K": 246}, "gap_of_these_bands_eV": 4.29}, "structure": {"cell": {"a": 5.105, "c": 14.668}, "sites": [["Cd", "3a", 0, 0, 0], ["Pt", "3b", 0, 0, 0.5], ["F", "18f", -0.0114, 0.3019, 0.578]], "relaxed_in": "r²SCAN", "starting_structure": "a measured one from the Crystallography Open Database"}, "ground_state": {"method": "r²SCAN", "program": "dft", "energy_above_hull_meV_per_atom": 0, "magnetic_order": "none"}, "notes_on_the_results": {"notes": ["The holes are so heavy that they may hop rather than move in bands, which the calculation assumes.", "The bands are r²SCAN's, corrected by a fit to HSE06's own levels at 47 k-points. Near the edges the fit misses a point that is left out of it by about 1 meV, on average.", "The bands have a gap of 4.29 eV, against a gap of 2.65 eV in r²SCAN with spin–orbit coupling.", "Within 0.3 eV of their top, the valence bands have maxima at Γ (one valley).", "The highest power factor is sought among the dopings of 10¹⁷ to 10²¹ per cm³ that give the coefficient the carriers' own sign, and leave the Fermi level within 0.5 eV of the gap. At 300, 600 and 900 K it is still rising at one of those limits."]}, "run_times": {"this_property": ["r²SCAN+SOC single point with band energies, 2 runs (8 atoms, 98 k-points): 11 s (bands at 74 k-points) and 15 s (bands at 123 k-points) on 16 vCPUs (AMD EPYC).", "r²SCAN+SOC single point with band energies, 2 runs (8 atoms, 98 k-points): 11 s (bands at 10 k-points) and 11 s (bands at 9 k-points) on 4 vCPUs (AMD EPYC).", "Gaussian-process model of a hybrid's correction to the bands, 3 runs: 1 s each on 4 vCPUs (Intel Xeon), summing to 3 s.", "HSE06+SOC single point with band energies, 2 runs (8 atoms, 50 k-points, light settings): 53 s (bands at 21 k-points) and 53 s (bands at 16 k-points) on 16 vCPUs (AMD EPYC).", "BoltzTraP2, band interpolation and Boltzmann transport (8 atoms, 5 bands, 166 irreducible k-points): 5 s on 4 vCPUs (Intel Xeon).", "BoltzTraP2, band interpolation and search for valleys (8 atoms, 5 bands, 166 irreducible k-points): 2 s on 4 vCPUs (Intel Xeon).", "Together these used 37 vCPU-minutes."]}}